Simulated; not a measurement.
{"formula": "Na3La2SmS6", "space_group": "C2/m", "property": "Bader charges", "method": {"name": "r²SCAN+rVV10, with Bader's analysis of the density", "program": "our DFT code", "known_error": "In our tests on ten compounds of lanthanides with 4f in the core, our DFT code's charge on the lanthanide was 0.03 to 0.08 e higher than VASP's, and no other element's differed by more."}, "notes": ["A Bader charge is not an oxidation state: in a salt it's usually smaller, and in an alloy it also counts how the atoms share the space.", "Our own script averages the atoms' charges, and gives any maximum of the density on a bond between two like atoms of a non-metal or metalloid to those atoms.", "The remaining notes are on the crystal's structure and ground state.", "Sm is calculated as trivalent, with its 4f electrons held in the core, so their moment and levels are left out. Its PAW file is pslibrary's, regenerated with an added f projector that was set by agreement with VASP.", "Sm's empty 4f level may really lie below the conduction band, and narrow the gap.", "The gap in r²SCAN+rVV10 is usually too narrow, unless a real 4f level lies inside it."], "structure": {"cell": {"a": 7.194, "b": 12.465, "c": 6.987, "beta": 110.08}, "sites": [["Na", "2a", 0, 0, 0], ["Na", "4g", 0, 0.3342, 0], ["La", "4h", 0, 0.1668, 0.5], ["Sm", "2d", 0, 0.5, 0.5], ["S", "4i", 0.2529, 0, 0.7365], ["S", "8j", 0.2423, 0.3371, 0.7382]], "relaxed_in": "r²SCAN+rVV10", "starting_structure": "a calculated one from the Alexandria database"}, "values": {"mean_charges_e": {"Na": 0.87, "La": 1.91, "Sm": 1.95, "S": -1.39}, "mean_basin_volumes_Å3": {"Na": 9.5, "La": 20.9, "Sm": 17.8, "S": 34.3}}, "ground_state": {"method": "r²SCAN+rVV10", "program": "our DFT code", "energy_above_hull_meV_per_atom": 2, "magnetic_order_without_4f_moments": "none"}, "run_times": {"this_property": ["Our DFT code, r²SCAN+rVV10 single point with Bader charges (12 atoms, 135 k-points): 15 s on 16 vCPUs (Intel Xeon)."]}}